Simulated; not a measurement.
{"formula": "Ag2ZnSnTeS3", "space_group": "Cm", "property": "quasiparticle band gap", "method": {"name": "G₀W₀ from r²SCAN with the DFT code's correction for the incomplete basis, without phonons or spin–orbit coupling, but for the values that name the coupling", "program": "The DFT code, with the basis correction from", "known_error": "In our tests on 29 compounds of Ag, G₀W₀ from r²SCAN with the basis correction and the self-energy's diagonal alone missed 16 measured band gaps by 0.2 eV on average (by 7% in the median) and by 0.4 at worst, and was too wide in 4 and too narrow in 12. It lay from 0.27 eV below to 0.70 eV above the 13 measured optical gaps, which excitons can lower, and differed from them by 9% in the median. Spin–orbit coupling was included in those tests."}, "notes": ["For the gap with spin–orbit coupling, each band edge is moved as the coupling moves it in r²SCAN.", "Coordinates of k are in the reciprocal axes of the conventional cell."], "caution": "Some of these results are doubtful; see the notes after them.", "structure": {"cell": {"a": 8.11, "b": 7.781, "c": 7.404, "beta": 123.28}, "sites": [["Ag", "4b", 0, 0.2048, 0], ["Zn", "2a", 0.4929, 0, 0.458], ["Sn", "2a", 0.9841, 0, 0.4739], ["Te", "2a", 0.3864, 0, 0.7382], ["S", "2a", 0.8362, 0, 0.6823], ["S", "4b", 0.372, 0.2468, 0.2395]], "relaxed_in": "r²SCAN+rVV10", "starting_structure": "a calculated one from the Open Quantum Materials Database"}, "values": {"band_gap_eV": 1.07, "gap_type": "direct, or nearly so", "valence_top_at": "Γ", "conduction_bottom_at": "Γ", "least_direct_gap_eV": 1.07, "numerical_error_eV": 0.25, "quasiparticle_weight_at_valence_top": 0.73, "quasiparticle_weight_at_conduction_bottom": 0.76, "gap_between_the_same_states_in_r²SCAN_eV": 0.36, "gap_between_the_same_states_with_bare_exchange_eV": 6.2, "band_gap_with_spin_orbit_eV": 1.07, "least_direct_gap_with_spin_orbit_eV": 1.07}, "ground_state": {"method": "r²SCAN+rVV10", "program": "dft", "energy_above_hull_meV_per_atom": 80, "band_gap_eV": 0.33, "band_gap_with_spin_orbit_eV": 0.32, "magnetic_order": "none"}, "notes_on_the_results": {"notes": ["G₀W₀ starts from r²SCAN without rVV10, whose gap on this structure is 0.36 eV.", "Other k-points, in another valley or along a flat band, lie so near an edge in energy that whether the gap is direct is too close to tell. Taken at face value, the valence band is 0.01 eV lower at a point near k = (0.4, 0, −0.2) than at Γ.", "On 128 k-points, with the screening and the empty bands cut off at 100 eV, G₀W₀'s gap is an unconverged 0.85 eV between the final edge states. Extrapolating the mesh, from 64 and 128 points, changes that by +0.06 eV. The DFT code's own correction for the incomplete basis, taken from two further runs on that finer mesh, one without it and one with it and with the program's own choice of bands and screening cutoff, changes it by +0.16 eV. The numerical error is about ±0.25 eV, mostly from the basis. The basis's share of that error isn't measured for this crystal, but is taken as 40% of the correction, and at least 0.25 eV.", "The compact d levels of Ag and Zn converge very slowly with the basis in GW, so where they form a band edge, the gap rests on the DFT code's correction for that basis, and may be off by a few tenths of an eV. Its accuracy isn't established for Zn, where the error may be larger.", "Spin–orbit coupling changes r²SCAN's gap by under 0.02 eV.", "With the coupling, r²SCAN's least direct gap is 0.36 eV. Its bands are taken not to be inverted, since the states on the gap's two sides don't exchange their weights on the elements.", "As is usual, this G₀W₀ takes only the self-energy's diagonal, and linearises the quasiparticle equation. The weights Z are from the runs without the basis correction.", "The DFT code gives the quasiparticle levels and their correction for the basis, and our own scripts extrapolate them in k-points and interpolate them onto a denser mesh of k-points."]}, "run_times": {"this_property": ["G₀W₀@r²SCAN quasiparticle energies with their ground state, 2 runs (8 atoms, 492 bands, 100 eV screening cutoff): 19 s (32 k-points) and 37 s (64 k-points) on 16 vCPUs (AMD EPYC).", "G₀W₀@r²SCAN quasiparticle energies with their ground state (8 atoms, 128 k-points, 492 bands, 100 eV screening cutoff): 61 s on 60 vCPUs (Intel Xeon).", "r²SCAN+rVV10 single point with band energies, 3 runs (8 atoms, 128 k-points): from 15 s (bands at 2 k-points) to 19 s (bands at 23 k-points) on 4 vCPUs (AMD EPYC), summing to 51 s.", "G₀W₀@r²SCAN quasiparticle energies without the basis correction, with their ground state (8 atoms, 128 k-points, 492 bands, 100 eV screening cutoff): 5.4 min on 4 vCPUs (Intel Xeon).", "G₀W₀@r²SCAN quasiparticle energies with the basis correction, with their ground state (8 atoms, 128 k-points, 301 bands, 100 eV screening cutoff): 5.6 min on 4 vCPUs (Intel Xeon).", "r²SCAN single point, 2 runs (8 atoms): 9 s (45 k-points) and 18 s (180 k-points) on 4 vCPUs (AMD EPYC).", "r²SCAN single point with band energies (8 atoms, 128 k-points, bands at 172 k-points): 12 s on 16 vCPUs (AMD EPYC).", "r²SCAN single point with band energies (8 atoms, 128 k-points, bands at 15 k-points): 18 s on 4 vCPUs (AMD EPYC).", "r²SCAN+SOC single point with band energies, 2 runs (8 atoms, 75 k-points): 13 s (bands at 9 k-points) and 22 s (with a search for the band edges over many further k-points) on 16 vCPUs (AMD EPYC).", "r²SCAN single point with band energies, 2 runs (8 atoms): 12 s (75 k-points, bands at 9 k-points) and 16 s (128 k-points, bands at 2 k-points) on 4 vCPUs (AMD EPYC).", "Together these used 2.3 vCPU-hours."]}}